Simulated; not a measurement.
{"material": "amorphous SiO₂/largely crystalline HfO₂ with an oxide layer of Tb, at 10.9×10¹⁴ cations/cm²", "family": "thinner and thicker dipole layers between amorphous silica and largely crystalline hafnia", "design": {"dopant": "Tb", "codopant": null, "share": 50, "cations": 12}, "added_cations_1e14_per_cm2": {"Tb": 10.88}, "method": "Learned potentials made this structure. NEP89 quenched the two films, and PET-MAD relaxed them, and then, with every mass set to 25 u, melted the middle of the stack at 5000 K, held it at 3200 K for 4.5 ps, cooled it to 1400 K in 9 ps and then to 100 K, and relaxed it. r²SCAN in our DFT code at 500 eV (PAW, Γ point, dipole correction) then relaxed it for up to 12 steps, towards 0.12 eV/Å. Atoms tagged 0 stayed where the potentials put them, and those tagged 2 moved as one body. The undoped stacks' and crystalline oxides' values were calculated beforehand in our DFT code, with the same PAW files. A threshold shift is the vacuum step of a blank, which is the same stack with a layer of HfO₂, less this stack's. The learned potential is poor for open 4f shells, so it melted Y in place of Tb, and only the DFT relaxation tells the two apart. There Tb is trivalent, with its 4f electrons held in the core, so their levels are left out of the gap. The blank's layer has as many cations as this one. What HSE06 adds to the blank is taken from a blank with eight. No cell was tested for whether bonds still join the silica to the hafnia.", "check_against_measurements": "At this dose the method failed its check. With La, Al and Y, mean shifts from the blank were 0.37 V off, where predicting no shift gives 0.29, though the three came out in the measured order. From the stack with no layer, which wasn't the check's zero, they were 0.20 V off. The measured values were interpolated or scaled from other doses, and the other elements and quantities are unchecked at this one. No measured shift was compared for Tb.", "limits": "There is no silicon channel, gate metal or fixed charge, and the layer was put at the interface by hand. The potentials have no explicit long-range electrostatics. PET-MAD's energies favour large dipoles more than r²SCAN's do, so it probably exaggerates differences between layers. The slab's free faces can set its gap. The melt's height is fixed by an assumed volume for each oxide, which the added thickness mostly repeats.", "note": "This is one small glass. Its step scatters from glass to glass by 0.6 to 1.2 V, depending on the layer, so only the mean of many is a prediction. A state's shares are as our DFT code divides it among the atoms, and another division would give other shares.", "caution": "Some of these results are doubtful; see the notes after them.", "zero_of_the_shifts": "The blank only adds HfO₂ to HfO₂, which should shift nothing, yet its vacuum step lies 0.41 ± 0.05 V from that of the stack with no layer, for an unknown cause. So the zero of these shifts is unsure by about that much, and those from the blank were mostly more negative than the measured ones.", "threshold_shift_of_all_cells_V": {"mean": -0.633, "standard_error": 0.089, "cells": 128, "mean_from_the_stack_with_no_layer": -0.223}, "r2SCAN": {"vacuum_step_hafnia_less_silica_eV": -0.41, "slab_gap_eV": 4.057, "highest_filled_state_shares": {"O": 0.95, "Si": 0.0, "Hf": 0.04, "Tb": 0.0}, "lowest_empty_state_shares": {"O": 0.63, "Si": 0.06, "Hf": 0.09, "Tb": 0.22}, "threshold_shift_V": -1.394, "largest_force_left_eV_per_angstrom": 0.118, "dopants": {"Tb": {"effective_coordination_number": 5.23, "oxygen_bond_angstrom": 2.254, "share_of_its_oxygens_on_Si": 0.38, "share_of_its_oxygens_on_Hf": 0.57}}, "Si_O_Si_bridges": 41, "oxygens_on_one_Si": 14, "O_O_bonds": 0}, "structure_from_the_learned_potentials": {"cell_angstrom": [10.5, 10.5, 31.0], "elements": "O O Si O O O O O O Si Si O Si Si Si O O O Si O O O Si O O O Si Si O O Si O O O Si O Si O O Si O O O O O Si O Si O Si Si O O Si Si Si O O O O O Si O O O O Si Si O O O O Hf Hf O Hf O O Hf O Hf O O Hf Hf O Hf O Hf O O O O O O Hf O O O O O Hf O Hf O O Hf Hf O O Hf O O O O O O O O O Hf O O O O Hf O O Hf Hf Hf O O Hf O Hf Hf O O O O O Hf O O Tb Tb Tb O Tb Tb Tb O Tb O O Tb Tb O Tb O O O O O O Tb Tb O O O O O O", "tags": "100001000111110101000100000111101001000111011101100111001001000100101010111212121111222121222211111122111121212122212122121122121111222222221122111111111111111111111111111111", "positions_angstrom": [[5.284, 4.528, 10.454], [2.27, 1.735, 8.658], [4.449, 5.534, 6.461], [8.019, 7.15, 5.468], [8.524, 3.012, 6.692], [0.127, 4.924, 10.741], [5.318, 6.712, 5.72], [0.569, 9.319, 8.908], [6.514, 10.289, 7.958], [3.024, 0.77, 9.843], [2.45, 7.269, 12.388], [5.908, 9.093, 10.132], [0.186, 2.15, 12.644], [1.786, 10.404, 12.65], [6.81, 8.898, 8.776], [4.34, 2.154, 14.281], [5.598, 1.404, 6.095], [8.347, 8.998, 9.391], [6.651, 0.181, 6.36], [6.735, 7.722, 7.666], [9.37, 0.597, 8.112], [7.028, 4.118, 13.557], [8.494, 4.187, 7.805], [1.124, 5.967, 8.584], [9.398, 8.479, 7.159], [2.342, 7.92, 7.437], [1.857, 1.486, 7.07], [9.716, 3.66, 10.441], [4.574, 0.988, 10.406], [2.196, 6.629, 13.872], [8.514, 4.084, 12.997], [7.057, 4.287, 8.506], [9.505, 5.213, 13.499], [2.818, 5.676, 6.367], [5.484, 4.293, 8.85], [4.019, 4.175, 12.638], [4.62, 2.615, 6.593], [8.17, 0.663, 5.923], [8.886, 5.684, 7.389], [6.622, 1.581, 16.118], [3.897, 6.671, 11.823], [7.903, 0.787, 16.756], [1.88, 10.378, 6.838], [8.405, 9.324, 14.965], [10.457, 2.356, 11.042], [1.387, 5.678, 10.148], [4.791, 5.529, 8.056], [3.992, 5.099, 11.339], [4.94, 9.9, 12.574], [1.972, 9.331, 8.072], [1.638, 6.504, 7.117], [8.377, 3.917, 11.335], [2.13, 8.849, 12.452], [8.294, 9.678, 16.585], [9.27, 1.555, 6.788], [6.573, 7.714, 6.046], [1.449, 6.937, 11.144], [0.367, 1.914, 6.511], [4.869, 4.063, 5.861], [6.89, 0.737, 11.671], [4.868, 2.918, 8.195], [9.285, 6.987, 6.507], [3.149, 9.836, 9.064], [0.163, 0.455, 12.781], [9.59, 3.572, 8.833], [6.321, 9.27, 5.574], [5.584, 10.354, 11.167], [9.541, 9.507, 8.415], [2.19, 0.676, 11.246], [3.066, 2.214, 6.273], [2.756, 4.825, 10.315], [0.346, 6.641, 6.115], [4.741, 4.068, 21.436], [8.278, 4.192, 21.378], [10.03, 0.29, 21.86], [3.045, 0.612, 23.995], [6.517, 8.364, 21.524], [8.295, 9.704, 23.516], [6.539, 1.565, 20.303], [6.544, 7.299, 25.529], [3.065, 1.32, 19.833], [6.504, 3.014, 21.711], [8.138, 0.343, 19.887], [1.482, 4.247, 17.885], [10.045, 5.86, 24.006], [3.041, 4.486, 25.48], [8.298, 3.195, 25.102], [2.963, 3.272, 17.032], [4.796, 8.447, 25.1], [8.574, 5.448, 19.745], [1.296, 6.976, 23.714], [4.794, 1.73, 23.709], [4.795, 6.978, 23.711], [3.043, 9.736, 25.463], [4.65, 8.0, 19.567], [8.332, 9.473, 21.38], [10.194, 3.373, 17.835], [1.375, 5.104, 15.971], [10.06, 3.087, 21.335], [3.046, 0.299, 21.667], [10.043, 7.298, 25.529], [3.045, 5.859, 24.006], [9.674, 9.606, 17.388], [1.362, 4.049, 21.392], [4.636, 5.331, 19.876], [7.939, 2.952, 19.62], [6.544, 5.862, 24.003], [2.978, 6.779, 15.999], [10.049, 2.045, 25.523], [6.423, 5.763, 17.874], [8.295, 8.45, 25.101], [2.972, 5.557, 21.803], [8.3, 4.454, 23.523], [1.299, 1.73, 23.704], [1.29, 9.701, 23.516], [1.679, 2.824, 19.52], [6.547, 9.742, 25.472], [5.041, 0.147, 19.855], [4.8, 9.702, 23.517], [10.05, 4.488, 25.48], [1.238, 9.488, 21.413], [3.045, 2.042, 25.529], [3.005, 8.247, 21.501], [1.121, 0.215, 19.794], [4.79, 4.452, 23.523], [4.794, 3.195, 25.104], [6.617, 5.53, 21.792], [6.545, 4.488, 25.474], [4.784, 9.325, 21.413], [3.039, 6.72, 20.054], [10.057, 6.85, 20.325], [10.032, 5.57, 21.896], [8.294, 6.978, 23.712], [10.047, 0.61, 23.996], [6.545, 2.048, 25.525], [1.295, 8.445, 25.1], [6.545, 0.613, 23.997], [3.047, 7.296, 25.532], [10.044, 9.74, 25.471], [8.296, 1.729, 23.709], [2.958, 6.059, 17.959], [3.066, 2.961, 21.604], [1.298, 3.194, 25.102], [1.295, 4.45, 23.521], [8.494, 8.03, 19.875], [8.258, 4.341, 17.738], [10.386, 6.4, 15.063], [4.966, 9.522, 17.885], [2.35, 0.269, 14.083], [8.3, 0.328, 13.364], [6.61, 6.784, 19.949], [4.771, 4.261, 17.765], [8.601, 5.988, 16.233], [4.359, 0.008, 14.576], [3.037, 0.07, 18.162], [1.298, 7.864, 16.265], [2.922, 3.709, 14.616], [9.941, 1.712, 19.656], [4.806, 2.676, 19.629], [6.559, 6.772, 16.049], [9.191, 2.497, 13.324], [5.324, 0.696, 16.521], [1.198, 5.379, 19.785], [6.795, 1.366, 14.484], [6.54, 0.35, 21.928], [1.228, 7.976, 19.65], [1.192, 9.33, 17.864], [5.682, 2.683, 12.746], [1.334, 2.91, 13.383], [7.041, 8.728, 17.132], [4.501, 5.414, 15.705], [6.583, 3.069, 16.777], [4.332, 8.305, 16.051], [10.127, 8.267, 21.75]]}, "structure_after_r2SCAN": {"cell_angstrom": [10.5, 10.5, 31.0], "elements": "O O Si O O O O O O Si Si O Si Si Si O O O Si O O O Si O O O Si Si O O Si O O O Si O Si O O Si O O O O O Si O Si O Si Si O O Si Si Si O O O O O Si O O O O Si Si O O O O Hf Hf O Hf O O Hf O Hf O O Hf Hf O Hf O Hf O O O O O O Hf O O O O O Hf O Hf O O Hf Hf O O Hf O O O O O O O O O Hf O O O O Hf O O Hf Hf Hf O O Hf O Hf Hf O O O O O Hf O O Tb Tb Tb O Tb Tb Tb O Tb O O Tb Tb O Tb O O O O O O Tb Tb O O O O O O", "tags": "100001000111110101000100000111101001000111011101100111001001000100101010111212121111222121222211111122111121212122212122121122121111222222221122111111111111111111111111111111", "positions_angstrom": [[5.303, 4.505, 10.438], [2.27, 1.735, 8.658], [4.449, 5.534, 6.461], [8.019, 7.15, 5.468], [8.524, 3.012, 6.692], [0.142, 4.828, 10.748], [5.318, 6.712, 5.72], [0.569, 9.319, 8.908], [6.514, 10.289, 7.958], [3.012, 0.768, 9.832], [2.47, 7.232, 12.239], [5.834, 8.993, 10.055], [0.082, 2.002, 12.502], [1.73, 10.34, 12.58], [6.81, 8.898, 8.776], [4.309, 1.905, 13.995], [5.598, 1.404, 6.095], [8.343, 9.008, 9.396], [6.651, 0.181, 6.36], [6.735, 7.722, 7.666], [9.37, 0.597, 8.112], [6.993, 4.05, 13.508], [8.494, 4.187, 7.805], [1.124, 5.967, 8.584], [9.398, 8.479, 7.159], [2.342, 7.92, 7.437], [1.857, 1.486, 7.07], [9.682, 3.604, 10.422], [4.561, 0.975, 10.382], [2.178, 6.491, 13.644], [8.462, 3.95, 12.909], [7.057, 4.287, 8.506], [9.518, 5.047, 13.282], [2.818, 5.676, 6.367], [5.484, 4.293, 8.85], [4.021, 4.087, 12.548], [4.62, 2.615, 6.593], [8.17, 0.663, 5.923], [8.886, 5.684, 7.389], [6.653, 1.307, 15.814], [3.923, 6.634, 11.701], [7.97, 0.495, 16.338], [1.88, 10.378, 6.838], [8.479, 9.0, 14.603], [10.349, 2.224, 10.913], [1.372, 5.605, 10.124], [4.791, 5.529, 8.056], [3.988, 5.046, 11.29], [4.942, 9.737, 12.436], [1.972, 9.331, 8.072], [1.638, 6.504, 7.117], [8.298, 3.816, 11.247], [2.191, 8.815, 12.347], [8.306, 9.364, 16.215], [9.27, 1.555, 6.788], [6.573, 7.714, 6.046], [1.444, 6.929, 11.021], [0.367, 1.914, 6.511], [4.869, 4.063, 5.861], [6.885, 0.625, 11.456], [4.868, 2.918, 8.195], [9.285, 6.987, 6.507], [3.149, 9.836, 9.064], [0.092, 0.31, 12.617], [9.59, 3.572, 8.833], [6.321, 9.27, 5.574], [5.55, 10.274, 11.062], [9.541, 9.507, 8.415], [2.173, 0.66, 11.221], [3.066, 2.214, 6.273], [2.746, 4.76, 10.278], [0.346, 6.641, 6.115], [4.722, 3.668, 21.01], [8.252, 3.796, 20.947], [9.989, -0.12, 21.404], [3.009, 0.172, 23.554], [6.482, 7.977, 21.1], [8.258, 9.264, 23.076], [6.511, 1.195, 19.889], [6.507, 6.859, 25.089], [3.042, 0.974, 19.45], [6.484, 2.604, 21.312], [8.084, -0.034, 19.435], [1.428, 3.928, 17.518], [10.008, 5.42, 23.566], [3.004, 4.046, 25.039], [8.262, 2.755, 24.662], [2.907, 2.952, 16.672], [4.76, 8.007, 24.66], [8.546, 5.087, 19.328], [1.26, 6.536, 23.273], [4.757, 1.29, 23.269], [4.759, 6.538, 23.271], [3.006, 9.296, 25.022], [4.602, 7.646, 19.177], [8.295, 9.092, 20.94], [10.172, 3.01, 17.428], [1.303, 4.877, 15.665], [10.027, 2.69, 20.88], [3.014, -0.105, 21.262], [10.007, 6.858, 25.088], [3.008, 5.419, 23.566], [9.663, 9.302, 17.048], [1.328, 3.651, 20.963], [4.62, 4.975, 19.481], [7.897, 2.597, 19.198], [6.508, 5.422, 23.563], [2.977, 6.494, 15.685], [10.012, 1.605, 25.082], [6.378, 5.471, 17.445], [8.258, 8.01, 24.66], [2.927, 5.138, 21.371], [8.263, 4.014, 23.083], [1.262, 1.29, 23.264], [1.254, 9.262, 23.075], [1.657, 2.489, 19.113], [6.511, 9.302, 25.032], [4.982, -0.193, 19.476], [4.764, 9.263, 23.076], [10.013, 4.048, 25.04], [1.206, 9.097, 20.993], [3.008, 1.602, 25.089], [2.972, 7.846, 21.118], [1.143, -0.109, 19.406], [4.754, 4.012, 23.083], [4.758, 2.755, 24.664], [6.581, 5.113, 21.356], [6.509, 4.049, 25.034], [4.747, 8.936, 20.999], [3.007, 6.351, 19.668], [10.03, 6.486, 19.916], [9.996, 5.163, 21.459], [8.257, 6.539, 23.271], [10.01, 0.171, 23.556], [6.508, 1.608, 25.085], [1.259, 8.006, 24.66], [6.508, 0.173, 23.557], [3.011, 6.856, 25.092], [10.008, 9.3, 25.031], [8.26, 1.29, 23.269], [2.948, 5.722, 17.607], [3.041, 2.549, 21.179], [1.261, 2.754, 24.662], [1.259, 4.01, 23.08], [8.475, 7.669, 19.447], [8.25, 4.042, 17.337], [10.349, 6.298, 14.824], [4.992, 9.168, 17.538], [2.193, 0.164, 14.06], [8.278, 0.096, 13.119], [6.582, 6.408, 19.54], [4.748, 3.937, 17.415], [8.583, 5.751, 15.916], [4.257, -0.219, 14.408], [3.064, -0.214, 17.714], [1.332, 7.613, 15.955], [2.872, 3.447, 14.409], [9.894, 1.343, 19.176], [4.79, 2.33, 19.225], [6.51, 6.438, 15.592], [9.106, 2.351, 13.202], [5.382, 0.421, 16.251], [1.149, 5.035, 19.372], [6.778, 1.192, 14.182], [6.52, -0.056, 21.488], [1.208, 7.64, 19.255], [1.209, 9.075, 17.502], [5.697, 2.555, 12.567], [1.26, 2.752, 13.166], [7.036, 8.432, 16.696], [4.455, 5.111, 15.356], [6.584, 2.782, 16.46], [4.332, 8.006, 15.694], [10.097, 7.864, 21.344]]}, "notes_on_the_results": {"known_limit": "Where our DFT code holds a lanthanide's 4f shell in the core, it uses pslibrary's PAW files with an added f projector. That projector was set by agreement with VASP, so a repeat in VASP isn't wholly independent. "}, "run_times": ["melt and quench of 2 cells with the learned potential PET-MAD, 64 runs (174 atoms): 2,714 to 5,619 s each on 4 vCPUs (AMD EPYC, Intel Xeon).", "r²SCAN relaxation in our DFT code, 128 runs (174 atoms): 144 to 793 s each on 16 vCPUs (AMD EPYC, Intel Xeon).", "HSE06 single point in our DFT code, 4 runs (174 atoms): 538 to 1,112 s each on 16 vCPUs (AMD EPYC, Intel Xeon)."]}